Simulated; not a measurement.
{"formula": "HfTi5N5", "space_group": "C2/m", "property": "plasma frequency and Fermi velocity", "method": {"name": "r²SCAN", "program": "The DFT code and BoltzTraP2 26.3.1", "known_error": "In our tests on 28 metals, its plasma frequencies missed the measured ones by 13% in the median and were mostly too high, most of all in the magnets Fe and FeSn, at 1.7 and 2.6 times the measured."}, "notes": ["BoltzTraP2 interpolated the bands from 1171 irreducible k-points. The sums over the Fermi surface are at 300 K, without spin–orbit coupling. The plasma frequency is Drude's, unscreened. All electrons are taken to have one mean free path λ, which isn't calculated. Correlations that make electrons heavier are left out."], "values": {"plasma_frequency_eV": 3.62, "rms_fermi_velocity_1e5_m_per_s": 3.24, "resistivity_times_mean_free_path_1e-16_ohm_m2": 14.3, "lowest_plasma_frequency_eV": 2.91, "highest_plasma_frequency_eV": 3.95, "resistivity_times_mean_free_path_along_best_axis_1e-16_ohm_m2": 12.7, "resistivity_times_mean_free_path_along_worst_axis_1e-16_ohm_m2": 19.0}, "structure": {"cell": {"a": 9.59, "b": 4.314, "c": 6.043, "beta": 108.58}, "sites": [["Hf", "2a", 0, 0, 0], ["Ti", "2c", 0, 0, 0.5], ["Ti", "4i", 0.3232, 0, 0.6661], ["Ti", "4i", 0.3276, 0, 0.1605], ["N", "2b", 0, 0.5, 0], ["N", "4i", 0.1683, 0, 0.8297], ["N", "4i", 0.1685, 0, 0.3399]], "relaxed_in": "r²SCAN", "starting_structure": "a calculated one from the Alexandria database"}, "ground_state": {"method": "r²SCAN", "program": "dft", "energy_above_hull_meV_per_atom": 36, "magnetic_order": "none"}, "notes_on_the_results": {"notes": ["The plasma frequency is 3.95 eV at 3° from c, 3.90 along b and 2.91 at 3° from the normal to the bc plane, with a root mean square of 3.62.", "The resistivity times λ is 12.7 × 10⁻¹⁶ Ω m² along b, 12.9 at 8° from c and 19.0 at 8° from the normal to the bc plane, with a harmonic mean of 14.3."]}, "run_times": {"this_property": ["r²SCAN single point with band energies, 6 runs (11 atoms, 432 k-points): from 10 s (bands at 168 k-points) to 15 s (bands at 585 k-points) on 16 vCPUs (AMD EPYC), summing to 80 s.", "BoltzTraP2, band interpolation and Boltzmann transport, 3 runs (11 atoms, 5 bands): from 4 s (168 irreducible k-points) to 7 s (1,171 irreducible k-points) on 4 vCPUs (AMD EPYC), summing to 15 s.", "Together these used 22 vCPU-minutes."]}}